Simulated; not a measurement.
{"formula": "Y3PdGe3", "space_group": "C2/m", "property": "orbital make-up of the electronic states", "method": {"name": "r²SCAN, with Löwdin's projections of the states", "program": "our DFT code", "known_error": "In our tests on 61 crystals, our DFT code and VASP agreed within 0.05 eV on a centre and 1 point on a share nine times in ten, but another choice of orbitals often changes a share by 10 to 60% of itself, and typically moves a centre by 0.1 eV, or by 0.3 for an early metal's d and 0.7 for a metal's p."}, "notes": ["Our DFT code projects the states on free atoms' orbitals, made orthogonal by Löwdin's method, and our own script averages over energy, so counts and shares are approximate.", "A shell's centre is the mean energy of the middle 80% of its filled states, over all its element's atoms, and its marks are the means around their 10% and 90% points. Its count includes its share of the bonds, so a formally empty shell has one too.", "Energies are from the Fermi level, and states are counted down to −12 eV, or −17 for Y 4d, Ge 4s and Ge 4p. A shell may have gaps between its marks, so its centre is a mean and needn't be a level. Weight in a distant band can pull a mark far out, and the centre too.", "Densities of states are of both spins, and are converged to about 5%, except beside narrow peaks and in dips. Those at the Fermi level are averaged over about 0.1 eV, so beside a steep edge they take in its tail.", "The rest of the states lies in shells that aren't named, such as most elements' outer s, or in no orbital, as between the atoms. Most metals' empty p shells aren't projected on, so their neighbours' counts and shares take in part of that weight.", "The d shell of Y is wide enough to take in part of the neighbours' states, so its weight in the filled states and at the Fermi level can be too high."], "values": {"filled_shells": {"Y 4d": {"electrons_per_atom": 2.1, "centre_eV": -2.22, "lower_mark_eV": -7.2, "upper_mark_eV": -0.3}, "Pd 4d": {"electrons_per_atom": 9.3, "centre_eV": -3.54, "lower_mark_eV": -4.7, "upper_mark_eV": -1.9}, "Ge 4s": {"electrons_per_atom": 1.3, "centre_eV": -8.81, "lower_mark_eV": -10.4, "upper_mark_eV": -5.1}, "Ge 4p": {"electrons_per_atom": 3.0, "centre_eV": -2.73, "lower_mark_eV": -5.5, "upper_mark_eV": -0.9}}, "states_at_the_fermi_level_per_eV_per_atom": 0.42, "mean_states_per_eV_per_atom_in_ranges_from_the_fermi_level": {"−1.5 to 0 eV": 0.52, "−0.3 to 0 eV": 0.48, "0 to 0.3 eV": 0.32, "0 to 1.5 eV": 0.42}, "shares_at_the_fermi_level_percent": {"Y 4d": 62, "Ge 4p": 25, "Pd 4d": 7, "Ge 4s": 1, "the rest": 5}, "states_at_the_fermi_level_per_eV_per_atom_of_its_element": {"Y 4d": 0.61, "Pd 4d": 0.2, "Ge 4s": 0.01, "Ge 4p": 0.25}}, "structure": {"cell": {"a": 10.676, "b": 4.287, "c": 13.925, "beta": 109.93}, "sites": [["Y", "4i", 0.0309, 0, 0.3795], ["Y", "4i", 0.1003, 0, 0.9227], ["Y", "4i", 0.2417, 0, 0.2274], ["Pd", "4i", 0.2561, 0, 0.6008], ["Ge", "4i", 0.3736, 0, 0.4527], ["Ge", "4i", 0.3758, 0, 0.9232], ["Ge", "4i", 0.4676, 0, 0.768]], "relaxed_in": "r²SCAN", "starting_structure": "a calculated one from the Alexandria database"}, "ground_state": {"method": "r²SCAN", "program": "our DFT code", "energy_above_hull_meV_per_atom": 2, "magnetic_order": "none"}, "notes_on_the_results": {"notes": ["Within 1.5 eV of the Fermi level the density of states, per eV and atom and averaged over about 0.1 eV, is highest (0.68) at −0.40 eV. It stays above half of that from −0.78 to +0.13 eV. Within 1.5 eV of the Fermi level it is lowest (0.27) at +0.25 eV."]}, "run_times": {"this_property": ["Our DFT code, r²SCAN single point with density of states (14 atoms, 9×9×9 k-mesh, 17×17×17 k-mesh for the density of states): 3.3 min on 16 vCPUs (AMD EPYC)."]}}